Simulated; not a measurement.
{"formula": "CsYP4O12", "space_group": "P2_1/c", "property": "refractive index and optical absorption", "method": {"name": "r²SCAN by independent particles, moved to HSE06's gap, without excitons, local fields, phonons or spin–orbit coupling", "program": "dft", "known_error": "In our tests on 54 crystals with direct gaps over 1.2 eV, it missed the refractive index measured below the gap by 3% on average, while Abbe numbers were about a quarter too high, and absorption near the edge was often only half the measured."}, "notes": ["The onsets share the error of HSE06's gap. In our tests on 19 crystals other than halides to which it gave over 6 eV, HSE06 missed the measured gap, mostly an edge of absorption, by 0.65 eV on average, and was usually too narrow.", "The remaining notes are on the crystal's structure and ground state.", "The gap in r²SCAN is typically 20 to 30% too narrow, by our tests."], "values": {"refractive_index_at_long_wavelengths": 1.63, "electronic_permittivity": 2.65, "refractive_index_at_589_nm": 1.64, "birefringence_at_long_wavelengths": 0.007, "birefringence_at_589_nm": 0.008, "abbe_number": 78, "onset_of_direct_absorption_at_1_per_μm_eV": 8.09, "onset_above_band_gap_eV": 0.43, "onset_of_direct_absorption_at_10_per_μm_eV": 8.45, "direct_absorption_at_589_nm_per_μm": 0, "efficiency_of_an_ideal_solar_cell_0.5_μm_thick_by_direct_absorption_percent": 0.0}, "structure": {"cell": {"a": 10.281, "b": 8.885, "c": 12.868, "beta": 123.54}, "sites": [["Cs", "4e", 0.2196, 0.064, 0.0407], ["Y", "4e", 0.3163, 0.7267, 0.819], ["P", "4e", 0.0307, 0.0271, 0.2869], ["P", "4e", 0.1995, 0.6096, 0.0271], ["P", "4e", 0.329, 0.1732, 0.3697], ["P", "4e", 0.3895, 0.0913, 0.743], ["O", "4e", 0.0414, 0.5455, 0.9063], ["O", "4e", 0.0788, 0.5841, 0.7273], ["O", "4e", 0.1263, 0.5959, 0.2935], ["O", "4e", 0.1601, 0.1583, 0.3494], ["O", "4e", 0.1627, 0.7118, 0.0993], ["O", "4e", 0.2696, 0.0473, 0.6], ["O", "4e", 0.2818, 0.2073, 0.7597], ["O", "4e", 0.2974, 0.6693, 0.9843], ["O", "4e", 0.3735, 0.0299, 0.3377], ["O", "4e", 0.4235, 0.5424, 0.3237], ["O", "4e", 0.4326, 0.2449, 0.4934], ["O", "4e", 0.4782, 0.6765, 0.7444]], "relaxed_in": "r²SCAN", "starting_structure": "a calculated one from the Materials Project"}, "ground_state": {"method": "r²SCAN", "program": "dft", "energy_above_hull_meV_per_atom": 0, "magnetic_order": "none"}, "notes_on_the_results": {"notes": ["Every transition is moved up by 1.15 eV, which makes the least direct gap 7.67 eV, as in HSE06. That is also its band gap, to within 0.02 eV.", "The transition across r²SCAN's least direct gap, at Γ, is forbidden or nearly so: its Kane energy 2|p|²/m is under 0.01 eV. The first transition at that point whose mean Kane energy is 1 eV or more lies 0.78 eV higher.", "Direct absorption that is under 1 per μm, but can still matter in a thick piece, begins at the least direct gap of 7.67 eV.", "The polarisations' onsets lie close together: their spread, from where one reaches 1 per μm to where all do, is 0.03 eV.", "Up to 15 eV, the mean ε₂, smoothed by 0.1 eV, has a peak of 3.0 at 12.3 eV."]}, "run_times": {"this_property": ["HSE06 single point with band energies (72 atoms, 8 k-points, bands at 5 k-points): 76 s on 32 vCPUs (Intel Xeon).", "r²SCAN single point with independent-particle optics (72 atoms, 24 k-points, 12-point k-mesh for the optics, 483 bands, k·p interpolation between the k-points): 4.5 min on 16 vCPUs (Intel Xeon).", "r²SCAN single point with independent-particle optics (72 atoms, 24 k-points, 1 k-point for the optics, 177 empty bands): 52 s on 16 vCPUs (AMD EPYC).", "Together these used 2.1 vCPU-hours."]}}